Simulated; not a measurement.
{"material": "Ruddlesden–Popper Sr₃Ti₂O₇ with 2 Ca for Sr in 2 formula units, in the lowest arrangement found, stress-free", "wanted": "its permittivity, soft modes and gap, as a capacitor's dielectric", "series": ["Ruddlesden–Popper Sr₃Ti₂O₇ with 2 M for Sr in 2 formula units, in the lowest arrangement found, stress-free: M changes", "Ruddlesden–Popper Sr₃Ti₂O₇ with n times 1 Ca for Sr, in the lowest arrangement found, stress-free: the share changes"], "method": "Plane-wave PAW DFT in VASP 6.6.1 (a patched build, r10), at 0 K and without spin, in a neutral periodic cell, Sr₄Ca₂Ti₄O₁₄. It has a cutoff of 600 eV, mostly the GW potentials, a correction for Pulay stress, and 16 k-points, moved a quarter of a step off Γ. The learned potential PET-MAD relaxed all 6 distinct arrangements of the added and missing atoms. It then searched for distortions from 190 shaken starts, and PBEsol relaxed its lowest 7 minima and went on from the lowest. The arrangements had two searches, of which the second and longer favoured symmetric ones, and replaced the first only if PBEsol put it 3 meV per formula unit lower. As the cell repeats, its added Ca atoms form endless sheets of sites under 4 Å apart. Each functional relaxed the atoms and the lattice itself, and went on downhill wherever a vibration at Γ was unstable, alone or with a strain, whose stiffness was taken from the learned potential. So only distortions with this cell's period were tried. Force constants are by central differences: along all 69 directions in PBEsol, and along the soft and polar ones (17 in r²SCAN+rVV10 and 14 in the LDA) in the others, with PBEsol's between the rest. Optical permittivities and Born charges are by perturbation theory, which VASP doesn't have for meta-GGAs. So each permittivity that is labelled r²SCAN+rVV10 has that functional's structure and forces, but PBEsol's optical part and Born charges on that structure. For fields of 1 MV/cm, the atoms are relaxed at fixed strain under the field's forces on their zero-field Born charges, with the symmetry that the field leaves. Gaps are on a finer mesh through Γ. A hybrid's is for the r²SCAN+rVV10 structure, as PBEsol's gap there plus the hybrid's change from it on a coarse mesh. The dielectric-dependent hybrid is PBE0 with its share of exact exchange set to 1 over PBEsol's mean optical permittivity there.", "definitions": "Permittivities are relative and at fixed strain, for one domain with classical ions at 0 K, and have no part from moving walls, hopping defects or carriers. a, b and c are the conventional axes of the ideal Ruddlesden–Popper structure, as this cell deforms them. Where it shears them, values along a, b and c are along the three perpendicular directions that lie nearest to them. A mean is a third of the trace. A numerical range is for every force constant being 0.1 eV/Å² stiffer or softer, and a permittivity is given as over a value where a direction that carries a dipole is too flat to resolve. The permittivity between two fields is the change in electric displacement over the change in field, each applied to the relaxed cell. An axis's soft mode is the lowest transverse vibration that gives at least a tenth of the ions' permittivity along it, or else the one that gives most. Where several give about a tenth, a slight change in the forces can change which that is. A negative frequency is an imaginary one. A polar distortion is one that allows a polarisation which the ions on their ideal sites wouldn't, and may be only a dopant's off-centring. Shifts are from the nearest ideal sites, less the anions' mean shift. Their polarisation has no part from the electrons, and includes that of the atoms that move around a dopant or vacancy, which isn't ferroelectricity. Space groups hold within 0.012 Å, and coordinations are Hoppe's effective ones. A cell's framework is the bonds of the cations on Ti's sites, up to 1.3 times each one's mean length. The cell counts as its phase while it keeps most of the ideal framework's bonds, gains few others, and keeps roughly its shape, so it may be tilted, distorted, or rebuilt around a dopant.", "known_errors": ["Against measurements, where the first method is judged by marks that were set beforehand. In these checks alone, a cell with any polar distortion counts as having a 1/ε of 0, since none of the measured crystals is ferroelectric.", "1/ε of titanates and KTaO₃ at room temperature, in r²SCAN+rVV10, PBEsol and the LDA: 5 values are off by a mean 46%, 61% and 32%, or with signs −43%, −61% and −12% (mark 20%). That misses. Scored again afterwards, with each polar cell's own permittivity: 5 values are off by a mean 36%, 42% and 32%, or with signs −33%, −41% and −12%.", "1/ε of rutile, titanates and BaZrO₃ under 50 K, in r²SCAN+rVV10, PBEsol and the LDA: 6 values are off by a mean 32%, 49% and 31%, or with signs −27%, −49% and −2.7% (mark 20%). That misses.", "1/ε between undoped oxides or their axes, in r²SCAN+rVV10, PBEsol and the LDA: 20 changes are off by 23%, 24% and 26% of their mean size (mark 50%); the sign is right in 20, 20 and 20 of 20 (mark 80%). That passes. Scored again afterwards, with each polar cell's own permittivity: 20 changes are off by 24%, 26% and 26% of their mean size; the sign is right in 20, 19 and 20 of 20.", "1/ε with doping or alloying, in rutile, perovskites and MgO, where Al in rutile has only a sign, in r²SCAN+rVV10, PBEsol and the LDA: 7 changes are off by 132%, 122% and 136% of their mean size (mark 50%); the sign is right in 8, 5 and 7 of 10 (mark 80%). That misses. Scored again afterwards, with each polar cell's own permittivity: 7 changes are off by 62%, 72% and 63% of their mean size; the sign is right in 8, 6 and 7 of 10.", "Whether a crystal, alloy or strained film is ferroelectric when cold, in r²SCAN+rVV10, PBEsol and the LDA: it's right in 17, 15 and 17 of 19 (mark 80%). That passes.", "SrTiO₃'s permittivity between ±1 MV/cm at room temperature, from a fit that is probably extrapolated, and which of two directions in rutile a field lowers more, in r²SCAN+rVV10, PBEsol and the LDA: 1 value is off by 39%, 54% and 17%, or with signs 39%, 54% and 17% (mark 30%); the sign is right in 1, 1 and 1 of 1 (mark 100%). That misses.", "Undoped oxides' soft modes at room temperature, in r²SCAN+rVV10, PBEsol and the LDA: 11 values are off by a mean 17%, 27% and 15%, or with signs −14%, −27% and −9% (mark 15%). That misses.", "Undoped oxides' lattice constants at room temperature, in r²SCAN+rVV10, PBEsol and the LDA: 12 values are off by a mean 0.2%, 0.3% and 1.2%, or with signs −0.2%, −0.3% and −1.2% (mark 0.5%). That passes.", "Undoped oxides' optical permittivity, which for the first method is PBEsol's on its structure, in r²SCAN+rVV10, PBEsol and the LDA: 7 values are off by a mean 15%, 16% and 15%, or with signs 15%, 16% and 15% (mark 10%). That misses.", "Undoped oxides' gaps, mostly optical ones, in HSE06, the dielectric-dependent hybrid, r²SCAN+rVV10, PBEsol and the LDA: 18 values are off by a mean 8%, 6%, 29%, 42% and 40%, or with signs −2.6%, 3.0%, −29%, −42% and −40% (mark 10%); 11 changes are off by 38%, 20%, 38%, 48% and 43% of their mean size (mark 50%); the sign is right in 10, 11, 10, 9 and 10 of 11 (mark 80%). That passes.", "A ferroelectric cell's permittivity is that of one frozen domain. So a dopant or strain that makes it more polar can lower it here, and yet raise it at room temperature, by bringing the Curie point nearer. No such permittivity has a check against measurements.", "A finer k-mesh moved a soft mode's force constant by up to 0.1 eV/Å² in rutile, anatase and SrTiO₃, which is about 3% of a permittivity of 100, and 30% of one of 1,000. Equivalent axes can differ by as much. Four cases were repeated whole on finer meshes, which moved their gaps by under 1%.", "In the first 63 repeats in Quantum ESPRESSO, with other potentials, PBEsol's 1/ε differed by a median 3%. Soft crystals differed more: KTaO₃'s permittivity was about 330 here and 2,500 there, and BaO's 109 and 75.", "A doped cell is one arrangement, and not an average over them. So the arrangement, and the cell's shape, can decide the sign of a change, and of a trend with the share.", "The learned potential slightly favours polar forms. Of the first 135 cells that were searched again from another seed, two ended lower, by 1 and 4 meV per formula unit. "], "doubts": ["Some of these results are doubtful; see the notes after them."], "static_permittivity_along_a_b_c": {"r²SCAN+rVV10": [86.9, 86.9, 28.7], "PBEsol": [89.0, 89.0, 29.2], "LDA": [71.2, 71.2, 26.6]}, "mean_static_permittivity": {"r²SCAN+rVV10": 67.5, "PBEsol": 69.1, "LDA": 56.4}, "principal_static_permittivities": {"r²SCAN+rVV10": [28.6, 84.1, 89.8], "PBEsol": [29.1, 86.1, 92.0], "LDA": [26.5, 68.3, 74.3]}, "optical_permittivity_along_a_b_c": {"PBEsol on the r²SCAN+rVV10 structure": [5.5, 5.5, 5.26], "PBEsol": [5.46, 5.46, 5.24], "LDA": [5.5, 5.5, 5.28]}, "along b (the most polarisable axis in PBEsol)": {"static_permittivity's_numerical_range": {"r²SCAN+rVV10": [83.5, 90.8], "PBEsol": [85.3, 93.2], "LDA": [68.9, 73.7]}, "permittivity_between_fields_of_±1_MV_per_cm": {"r²SCAN+rVV10": 90.3, "PBEsol": 86.7, "LDA": 70.5}, "polarisation_gained_in_each_field_uC_per_cm2": {"r²SCAN+rVV10": [6.57, 9.24], "PBEsol": [6.77, 8.41], "LDA": [5.66, 6.64]}, "energy_stored_in_each_field_J_per_cm3": {"r²SCAN+rVV10": [3.11, 4.97], "PBEsol": [3.2, 4.32], "LDA": [2.73, 3.4]}}, "soft_mode_along_a_b_c_per_cm": {"r²SCAN+rVV10": [161, 161, 258], "PBEsol": [143, 143, 223], "LDA": [152, 152, 236]}, "its_share_of_the_ions'_permittivity": {"r²SCAN+rVV10": [0.18, 0.18, 0.13], "PBEsol": [0.11, 0.11, 0.12], "LDA": [0.11, 0.11, 0.11]}, "the_cell's_lowest_and_highest_optical_vibration_per_cm": {"PBEsol": [90, 805]}, "gap_eV": {"r²SCAN+rVV10": 2.43, "PBEsol": 2.04, "LDA": 2.03, "HSE06": 3.55, "dielectric-dependent hybrid": 3.7}, "dielectric-dependent_hybrid's_share_of_exact_exchange": 0.185, "space_group": {"r²SCAN+rVV10": "Cc, with a polar distortion", "PBEsol": "Cc, with a polar distortion", "LDA": "Cc, with a polar distortion"}, "a_b_c_A": {"r²SCAN+rVV10": [3.879, 3.879, 19.907], "PBEsol": [3.881, 3.881, 19.803], "LDA": [3.843, 3.843, 19.609]}, "angles_deg": {"r²SCAN+rVV10": [90.4, 89.6, 89.8], "PBEsol": [90.4, 89.6, 89.8], "LDA": [90.5, 89.5, 89.8]}, "volume_per_formula_unit_A3": {"r²SCAN+rVV10": 149.79, "PBEsol": 149.14, "LDA": 144.79}, "mean_polar_shift_of_Ti_along_a_b_c_A": {"r²SCAN+rVV10": [-0.033, 0.033, -0.009], "PBEsol": [-0.043, 0.043, -0.008], "LDA": [-0.037, 0.037, -0.007]}, "polarisation_of_the_ions'_shifts_by_formal_charges_uC_per_cm2": {"r²SCAN+rVV10": 8.2, "PBEsol": 10.5, "LDA": 9.7}, "mean_angle_at_the_anions_that_join_octahedra_deg": {"r²SCAN+rVV10": 169.8, "PBEsol": 168.4, "LDA": 168.1}, "what_explains_them_in_r²SCAN+rVV10": {"by_element": {"Ca": {"mean_bond_A": 2.462, "shortest_bond_A": 2.35, "coordination": 6.5, "largest_shift_A": 0.18, "mean_PBEsol_born_charge_along_a_b_c_e": [2.33, 2.33, 2.93]}, "Sr": {"mean_bond_A": 2.667, "shortest_bond_A": 2.384, "coordination": 9.7, "largest_shift_A": 0.08, "mean_PBEsol_born_charge_along_a_b_c_e": [2.46, 2.46, 2.55]}, "Ti": {"mean_bond_A": 1.951, "shortest_bond_A": 1.903, "coordination": 5.9, "largest_shift_A": 0.12, "mean_PBEsol_born_charge_along_a_b_c_e": [6.88, 6.88, 5.81]}, "O": {"largest_shift_A": 0.33, "mean_PBEsol_born_charge_along_a_b_c_e": [-3.0, -3.0, -2.81]}}, "framework's_bonds": {"ideal": 24, "lost": 0, "new": 0}, "valence_edge": {"over_the_mean_potential_at_the_oxygen_cores_eV": 121.94, "elements'_shares": {"O": 0.96}}, "conduction_edge": {"over_the_mean_potential_at_the_oxygen_cores_eV": 124.37, "elements'_shares": {"Ti": 0.95}}}, "changes": {"from": "Ruddlesden–Popper Sr₃Ti₂O₇, stress-free", "1000 over the mean static permittivity": {"r²SCAN+rVV10": 4.9, "PBEsol": 7.3, "LDA": 6.5, "methods_agree_on_the_sign": "yes"}, "the permittivity between fields of ±1 MV/cm along the most polarisable axis": {"r²SCAN+rVV10": -22.7, "PBEsol": -49.3, "LDA": -35.5, "methods_agree_on_the_sign": "yes"}, "the gap, in eV": {"r²SCAN+rVV10": 0.08, "PBEsol": 0.12, "LDA": 0.12, "HSE06": 0.08, "dielectric-dependent hybrid": 0.09, "methods_agree_on_the_sign": "yes"}}, "r²SCAN+rVV10_structure": {"cell_A": [[3.885, 3.885, 0.0], [3.874, -3.874, 0.023], [-1.973, -1.911, -9.953]], "fractional_positions": {"Ca": "0.1681 0.4765 0.3690; 0.7009 0.9765 0.3690", "Sr": "0.9992 0.5039 0.9991; 0.3167 0.9972 0.6264; 0.4998 0.0039 0.9991; 0.8098 0.4972 0.6264", "Ti": "0.3999 0.5003 0.8019; 0.0990 0.9913 0.2007; 0.9019 0.0003 0.8019; 0.6018 0.4913 0.2007", "O": "0.1468 0.2514 0.7965; 0.1497 0.7514 0.7965; 0.3215 0.4981 0.6040; 0.3872 0.2249 0.2155; 0.6549 0.2485 0.8134; 0.1439 0.0246 0.3894; 0.7825 0.9981 0.6040; 0.0292 0.0022 0.0009; 0.3283 0.7249 0.2155; 0.6585 0.7485 0.8134; 0.8162 0.7810 0.1832; 0.8670 0.2810 0.1832; 0.7455 0.5246 0.3894; 0.4717 0.5022 0.0009"}}, "notes_on_the_results": {"doubts": ["In r²SCAN+rVV10, PBEsol and the LDA the cell is polar, so its permittivity may be a frozen ferroelectric's, and far from that at room temperature."]}, "run_times": ["a search with the learned potential PET-MAD (24 atoms): 133 s on 16 vCPUs (AMD EPYC).", "a search with the learned potential PET-MAD (24 atoms): 220 s on 32 vCPUs (AMD EPYC).", "PBEsol relaxation in VASP, 8 runs (24 atoms): 173 to 440 s each on 16 vCPUs (AMD EPYC, Intel Xeon).", "PBEsol forces on displaced atoms in VASP, 7 runs (24 atoms): 823 to 1,107 s each on 16 vCPUs (AMD EPYC).", "r²SCAN+rVV10 relaxation in VASP (24 atoms): 1,180 s on 16 vCPUs (AMD EPYC).", "PBEsol permittivity and Born charges by perturbation theory in VASP, 2 runs (24 atoms): 1,169 to 1,623 s each on 16 vCPUs (AMD EPYC, Intel Xeon).", "r²SCAN+rVV10 forces on displaced atoms in VASP, 10 runs (24 atoms): 466 to 1,070 s each on 16 vCPUs (AMD EPYC, Intel Xeon).", "r²SCAN+rVV10 relaxation under constant forces in VASP, 4 runs (24 atoms): 762 to 1,556 s each on 16 vCPUs (AMD EPYC).", "r²SCAN+rVV10 levels on a fine mesh in VASP (24 atoms): 278 s on 16 vCPUs (AMD EPYC).", "PBEsol relaxation under constant forces in VASP, 2 runs (24 atoms): 274 to 482 s each on 16 vCPUs (AMD EPYC).", "PBEsol levels on a fine mesh in VASP, 2 runs (24 atoms): 163 to 271 s each on 16 vCPUs (AMD EPYC, Intel Xeon).", "LDA relaxation in VASP (24 atoms): 195 s on 16 vCPUs (Intel Xeon).", "LDA forces on displaced atoms in VASP, 3 runs (24 atoms): 198 to 1,090 s each on 16 vCPUs (AMD EPYC, Intel Xeon).", "LDA permittivity and Born charges by perturbation theory in VASP (24 atoms): 993 s on 16 vCPUs (AMD EPYC).", "LDA relaxation under constant forces in VASP, 2 runs (24 atoms): 309 to 450 s each on 16 vCPUs (AMD EPYC).", "LDA levels on a fine mesh in VASP (24 atoms): 196 s on 16 vCPUs (AMD EPYC).", "HSE06 single point in VASP (24 atoms): 736 s on 32 vCPUs (AMD EPYC).", "dielectric-dependent hybrid single point in VASP (24 atoms): 860 s on 32 vCPUs (AMD EPYC)."]}